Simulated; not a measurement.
{"formula": "V2SeS3", "space_group": "Pm", "property": "relaxed structure and formation energy", "method": {"name": "r²SCAN+rVV10", "program": "dft", "known_error": "On layered crystals in our tests, it missed measured formation enthalpies by 0.08 eV per atom and volumes by 1.9% on average. Its competing phases and elements may have used any of our builds. Put on one zero, their energies agreed within 0.13 meV per atom in nine of ten, but about one magnetic run in fifty ended in another state."}, "notes": ["A learned potential took the relaxation's first steps, and DFT finished it. No distortion of lower symmetry was looked for, except any that an order of spins or orbitals brings, so the crystal may be unstable against one.", "The hull is built from a list of measured and predicted phases of these elements, in the same method. Most of those were relaxed by a learned potential and then loosely by DFT, which in a few left the potential's cell as it was.", "In our tests the cohesive energies of 22 transition metals missed by 0.4 eV per atom on average, and a compound carries its elements' errors in proportion.", "The states at the Fermi level are averaged over about 0.1 eV.", "A label such as V1 counts that element's sites, in the structure's order.", "The formation energy is relative to bcc V, trigonal Se and orthorhombic S₈.", "Without a U, r²SCAN+rVV10 can turn an insulating sulfide or selenide with moments into a metal, as r²SCAN did GaV₄S₈ in our tests, though most such metals had no gap in HSE06 either.", "r²SCAN+rVV10 can give a metal moments that are too large, or that the real one lacks, and can choose the wrong order."], "caution": "Some of these results are doubtful; see the notes after them.", "structure": {"cell": {"a": 5.782, "b": 3.266, "c": 5.821, "beta": 89.82}, "sites": [["V", "1a", 0, 0, 0], ["V", "1b", 0.459, 0.5, -0.0043], ["Se", "1a", 0.6515, 0, 0.7318], ["S", "1a", 0.315, 0, 0.2455], ["S", "1b", 0.1487, 0.5, 0.7452], ["S", "1b", 0.8107, 0.5, 0.2216]], "relaxed_in": "r²SCAN+rVV10", "before_relaxation": {"source": "a calculated one from the Open Quantum Materials Database", "space_group": "Pm", "cell": {"a": 5.574, "b": 3.213, "c": 6.342, "beta": 90.01}, "sites": [["V", "1a", 0, 0, 0], ["V", "1b", 0.4877, 0.5, 0.0001], ["Se", "1a", 0.6611, 0, 0.7414], ["S", "1a", 0.3284, 0, 0.2285], ["S", "1b", 0.1597, 0.5, 0.7689], ["S", "1b", 0.8258, 0.5, 0.2229]]}}, "values": {"formation_energy_eV_per_atom": -0.994, "energy_above_hull_meV_per_atom": 52, "cohesive_energy_eV_per_atom": 4.63, "band_gap_eV": 0.0, "states_at_fermi_level_per_eV_per_atom": 0.24, "unenhanced_sommerfeld_coefficient_mJ_per_K2_per_mol_of_atoms": 0.56, "density_g_per_cm3": 4.19, "volume_Å3_per_atom": 18.32, "magnetic_order": "ferromagnetic", "kind_of_order_is_decided_in_this_method": false, "net_moment_μB_per_formula_unit": 2.05, "dimensions_of_bonding": 2, "is_polar": true, "nearest_neighbours_Å": {"V–S": 2.32, "V–Se": 2.5}, "neighbours": {"V1": "5 S (1 at 2.32, 2 at 2.35 and 2 at 2.37 Å), 1 Se at 2.55 Å and 2 V at 3.12 Å [VS₅Se octahedron, angles 84 to 96°]", "V2": "4 S (1 at 2.32, 2 at 2.34 and 1 at 2.43 Å), 2 Se at 2.50 Å and 2 V at 3.12 Å [VS₄Se₂ octahedron, angles 82 to 97°]", "Se": "3 V (2 at 2.50 and 1 at 2.55 Å)", "S1": "3 V (1 at 2.32 and 2 at 2.34 Å)", "S2": "3 V (1 at 2.32 and 2 at 2.37 Å)", "S3": "3 V (2 at 2.35 and 1 at 2.43 Å)"}, "lowest_mixture_of_other_formulas": [{"formula": "V5S8", "space_group": "C2/m", "share_of_atoms": 0.542, "formation_energy_eV_per_atom": -1.218, "structure_is_from": "the Materials Project"}, {"formula": "V3S4", "space_group": "C2/m", "share_of_atoms": 0.292, "formation_energy_eV_per_atom": -1.323, "structure_is_from": "the Materials Project"}, {"formula": "Se", "share_of_atoms": 0.167}], "energy_above_that_mixture_meV_per_atom": 52}, "notes_on_the_results": {"notes": ["Through its 1 Se and 5 S, V1 shares edges with 6 V. Through its 2 Se and 4 S, V2 shares edges with 6 V.", "The strongest bonds, judged by their lengths, form layers, and the shortest contact between those is Se–S at 3.44 Å.", "Another structure of this formula, one from Alexandria in space group C2/m, lies 9 meV per atom above the crystal.", "The magnetic order is undecided, since the lowest states are too close to rank with confidence.", "It has no gap, as the valence and conduction bands overlap, by at least 0.43 eV."]}, "run_times": {"relaxation_and_ground_state": ["The learned potential PET-OMat, first guess at the structure, which DFT may not use (6 atoms): 11 s on 4 vCPUs (AMD EPYC).", "r²SCAN+rVV10 single point, 2 runs (6 atoms): 10 s (72 k-points, spin-polarised) and 15 s (400 k-points, light settings) on 4 vCPUs (AMD EPYC).", "r²SCAN+rVV10 single point, 20 runs (spin-polarised, light settings): from 8 s (6 atoms, 400 k-points) to 37 s (12 atoms, 192 k-points) on 16 vCPUs, summing to 4.5 min.", "r²SCAN+rVV10 relaxation, 11 runs (spin-polarised): from 13 s (6 atoms, 350 k-points, 4 steps) to 60 s (6 atoms, 784 k-points, 8 steps) on 16 vCPUs, summing to 6.4 min.", "r²SCAN+rVV10 single point (12 atoms, 192 k-points, spin-polarised, light settings): 4.0 min on 16 vCPUs (AMD EPYC).", "r²SCAN+rVV10 single point with band energies, 3 runs (6 atoms, 792 k-points, spin-polarised): from 16 s (bands at 29 k-points) to 27 s (bands at 496 k-points) on 16 vCPUs (AMD EPYC), summing to 60 s.", "Together these used 4.3 vCPU-hours."]}}